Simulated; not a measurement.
{"formula": "SnTe3", "space_group": "P4/mmm", "property": "band gap", "method": {"name": "HSE06, without phonons or spin–orbit coupling, but for the values that name the coupling", "program": "dft", "known_error": "In our tests HSE06 closed several narrow gaps, of up to 0.3 eV, and an optical one of 0.75 eV. A zero can also be false where the real crystal has a lower symmetry."}, "notes": ["The calculation keeps the crystal's symmetry, so it could miss a gap that needs orbitals or charges to order, or atoms to pair."], "values": {"band_gap_eV": 0.0, "band_gap_with_spin_orbit_eV": 0.0}, "structure": {"cell": {"a": 4.474, "c": 6.355}, "sites": [["Sn", "1a", 0, 0, 0], ["Te", "1b", 0, 0, 0.5], ["Te", "1c", 0.5, 0.5, 0], ["Te", "1d", 0.5, 0.5, 0.5]], "relaxed_in": "r²SCAN+rVV10", "starting_structure": "a calculated one from the Alexandria database"}, "ground_state": {"method": "r²SCAN+rVV10", "program": "dft", "energy_above_hull_meV_per_atom": 60, "band_gap_eV": 0.0, "band_gap_with_spin_orbit_eV": 0.0, "magnetic_order": "none"}, "notes_on_the_results": {"notes": ["When HSE06 is made self-consistent with spin–orbit coupling, there is still no gap."]}, "run_times": {"this_property": ["HSE06 single point with band energies (4 atoms, 108 k-points, bands at 4 k-points): 1.9 min on 16 vCPUs (AMD EPYC).", "r²SCAN+SOC single point with band energies (4 atoms, 216 k-points, with a search for the band edges over many further k-points): 12 s on 16 vCPUs (AMD EPYC).", "HSE06+SOC single point with band energies (4 atoms, 108 k-points, bands at 2 k-points): 2.7 min on 16 vCPUs (AMD EPYC).", "r²SCAN single point, 2 runs (4 atoms): 6 s (72 k-points) and 14 s (1,694 k-points) on 4 vCPUs (AMD EPYC).", "r²SCAN single point with band energies (4 atoms, 384 k-points, bands at 186 k-points): 11 s on 4 vCPUs (AMD EPYC).", "Together these used 79 vCPU-minutes."]}}